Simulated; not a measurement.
{"formula": "BiCO3", "space_group": "R-3m", "property": "dielectric response", "method": {"name": "r²SCAN perturbation theory for the field, and r²SCAN+rVV10 finite displacements for the vibrations, at 0 K", "program": "dft", "known_error": "In our tests of r²SCAN on salts of Pb or Bi, without spin–orbit coupling, the static permittivity was typically 17% from the measured one and up to 68% (12 crystals), and no electronic permittivity under 10 was compared with a measurement."}, "notes": ["The indices and the reflectance, at normal incidence, hold well below the gap and above the vibrations, and the polarisability is by Clausius and Mossotti's relation. A single permittivity is a mean over directions, and the single index and the reflectance follow from the mean electronic permittivity. The principal indices are listed lowest first, and the birefringence is their spread.", "Tensors have x along a and y in the plane of a and b, and a Born tensor is that of the atom at its site's listed position, with a row for each direction of the field.", "The listed frequencies are harmonic, at Γ and transverse, with each degenerate set given once. Stability away from Γ wasn't calculated.", "The remaining notes are on the crystal's structure and ground state.", "Without spin–orbit coupling, a wide gap in r²SCAN+rVV10 of an oxide of Bi is typically within about 10% of the measured edge of absorption.", "With spin–orbit coupling a gap in r²SCAN+rVV10 is usually too narrow, so it needn't be nearer the real one than the gap without."], "values": {"static_permittivity": 52.9, "electronic_permittivity": 5.24, "ionic_permittivity": 47.7, "refractive_index": 2.29, "principal_refractive_indices": [2.264, 2.264, 2.338], "birefringence": 0.074, "reflectance_below_the_gap": 0.154, "electronic_polarisability_Å3_per_formula_unit": 9.29, "static_permittivity_tensor": [[74.1, 0, 0], [0, 74.1, 0], [0, 0, 10.4]], "electronic_permittivity_tensor": [[5.12, 0, 0], [0, 5.12, 0], [0, 0, 5.46]], "born_charges_e": [{"site": "Bi", "mean": 3.88, "tensor": [[4.84, 0, 0], [0, 4.84, 0], [0, 0, 1.98]]}, {"site": "C", "mean": 1.72, "tensor": [[2.5, 0, 0], [0, 2.5, 0], [0, 0, 0.14]]}, {"site": "O", "mean": -1.87, "tensor": [[-2.28, -0.28, -0.05], [-0.28, -2.61, 0.03], [-0.07, 0.04, -0.71]]}], "infrared_active_frequencies_cm-1": [77, 112, 166, 699, 816, 1090, 1476], "permittivity_that_each_adds": [45.6, 1.63, 0.0, 0.2, 0.01, 0.0, 0.23], "other_optical_frequencies_cm-1": [43, 75, 126, 184, 192, 201, 204, 697, 829, 1090, 1480], "highest_polar_longitudinal_frequency_cm-1": 1528}, "structure": {"cell": {"a": 5.049, "c": 18.066}, "sites": [["Bi", "6c", 0, 0, 0.0857], ["C", "6c", 0, 0, 0.4153], ["O", "18h", 0.1467, 0.8533, 0.4157]], "relaxed_in": "r²SCAN+rVV10", "starting_structure": "a calculated one from the Alexandria database"}, "ground_state": {"method": "r²SCAN+rVV10", "program": "dft", "energy_above_hull_meV_per_atom": 63, "magnetic_order": "none"}, "notes_on_the_results": {"notes": ["Of the 47.7 that the ions add to the mean permittivity, 45.6 comes from the vibration at 77 cm⁻¹ (kinetic energy 64% O, 22% Bi and 14% C). The polar vibrations' mean frequency, weighted by what each adds and taken over inverse squares, is 78 cm⁻¹.", "The lowest optical vibration's kinetic energy is 77% Bi and 18% O, and the highest one's 73% C and 27% O.", "The structure's symmetry forbids piezoelectricity.", "The remaining notes are on the crystal's structure and ground state.", "The crystal's relaxation began in space group C2/m with 10 atoms in the primitive cell, and ended within 0.03 Å of the higher symmetry of space group R-3m."]}, "run_times": {"this_property": ["r²SCAN+rVV10 finite-difference Γ-point phonons with their ground state (10 atoms, 108 k-points): 49 s on 16 vCPUs (Intel Xeon).", "r²SCAN DFPT permittivity and Born charges with their ground state (10 atoms, 108 k-points, further k-points of its own for the field's response): 30 s on 16 vCPUs (AMD EPYC).", "Together these used 21 vCPU-minutes."]}}